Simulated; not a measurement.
{"formula": "YbIF", "space_group": "P-62m", "property": "relaxed structure and formation energy", "method": {"name": "r²SCAN+rVV10", "program": "our DFT code", "known_error": "On compounds with a large volume per atom in our tests, it missed measured formation enthalpies by 0.06 eV per atom and volumes by 1.7% on average. Its competing phases and elements may have used any of our builds. Put on one zero, their energies agreed within 0.13 meV per atom in nine of ten, but about one magnetic run in fifty ended in another state."}, "notes": ["The hull is built from a list of measured and predicted phases of these elements, in the same method. Most of those were relaxed by a learned potential and then loosely by DFT, which in a few left the potential's cell as it was.", "The formation energy is relative to fcc Yb, solid I₂ and F₂ molecules.", "r²SCAN binds trivalent Yb too weakly, by about 0.6 eV for each Yb atom beyond its usual error, and divalent YbCl₂ by 0.4, in our tests against measurement.", "With spin–orbit coupling a gap in r²SCAN+rVV10 is usually too narrow, so it needn't be nearer the real one than the gap without."], "caution": "Some of these results are doubtful; see the notes after them.", "structure": {"cell": {"a": 9.027, "c": 4.156}, "sites": [["Yb", "3f", 0.2763, 0, 0], ["I", "3f", 0.6105, 0, 0], ["F", "3g", 0.2068, 0, 0.5]], "relaxed_in": "r²SCAN+rVV10", "before_relaxation": {"source": "a calculated one from the Open Quantum Materials Database", "space_group": "Amm2", "cell": {"a": 3.996, "b": 15.349, "c": 8.944}, "sites": [["Yb", "2a", 0, 0, 0], ["Yb", "4d", 0, 0.1362, 0.4109], ["I", "2a", 0, 0, 0.6672], ["I", "4d", 0, 0.1967, 0.0797], ["F", "2b", 0.5, 0, 0.0744], ["F", "4e", 0.5, 0.0987, 0.3726]]}}, "values": {"formation_energy_eV_per_atom": -2.628, "energy_above_hull_meV_per_atom": 319, "cohesive_energy_eV_per_atom": 4.16, "band_gap_eV": 0.18, "gap_is_direct": true, "least_direct_gap_eV": 0.18, "density_g_per_cm3": 5.42, "volume_Å3_per_atom": 32.59, "magnetic_order": "none", "formation_energy_with_spin_orbit_eV_per_atom": -2.589, "band_gap_with_spin_orbit_eV": 0.0, "states_at_fermi_level_with_spin_orbit_per_eV_per_atom": null, "dimensions_of_bonding": 3, "is_polar": false, "nearest_neighbours_Å": {"Yb–F": 2.17, "Yb–I": 3.02}, "neighbours": {"Yb": "2 F at 2.17 Å (146° apart) and 3 I (1 at 3.02 and 2 at 3.13 Å) [YbF₂I₃ square pyramid]", "I": "3 Yb (1 at 3.02 and 2 at 3.13 Å)", "F": "2 Yb at 2.17 Å (146° apart)"}, "lowest_mixture_of_other_formulas": [{"formula": "YbF2", "space_group": "Fm-3m", "share_of_atoms": 0.5, "formation_energy_eV_per_atom": -4.074, "structure_is_by_analogy": true}, {"formula": "YbI2", "space_group": "P-3m1", "share_of_atoms": 0.5, "formation_energy_eV_per_atom": -1.744, "structure_is_from": "the Materials Project"}], "energy_above_that_mixture_meV_per_atom": 280}, "notes_on_the_results": {"notes": ["DFT reaches this structure both by itself and after a learned potential has taken the relaxation's first steps. No distortion of lower symmetry was looked for, except any that an order of spins or orbitals brings, so the crystal may be unstable against one.", "The values with spin–orbit coupling rest on a further run, with no atom moved. All the others leave it out. In our tests on six compounds, our DFT code and VASP differed by 0.01 eV per atom on average in the coupling's effect on the formation energy. The states vary steeply with energy near the Fermi level, so their average can be far from the density at that level itself.", "With a gap as narrow as this crystal's, r²SCAN+rVV10 can put the wrong valley lowest, as it does in Ge.", "The crystal's relaxation began in space group Amm2 with 9 atoms in the primitive cell, and ended within 0.03 Å of the higher symmetry of space group P-62m.", "Through its 3 I and 2 F, Yb shares corners with 8 Yb (Yb–F/I–Yb 87 to 146°).", "The crystal lies 319 meV per atom above another structure of this formula, one built by analogy with a form of SrIF, in space group P4/nmm. That structure has a formation energy of −2.948 eV per atom and 23.7 Å³ per atom, and is listed with 6 atoms in its primitive cell. On its own mesh of k-points, that structure's gap is 1.2 eV in r²SCAN+rVV10.", "No moments survive from a start with parallel spins.", "The band gap is direct, at Γ. The valence bands are as high at M, to within 0.01 eV. r²SCAN puts ytterbium's filled 4f states too high, so the real gap may be much wider than r²SCAN's.", "With spin–orbit coupling it has no gap, as the valence and conduction bands touch."]}, "run_times": {"relaxation_and_ground_state": ["The learned potential PET-MAD, first guess at the structure, which DFT may not use (9 atoms): 16 s on 4 vCPUs (AMD EPYC).", "Our DFT code, r²SCAN+rVV10 single point, 7 runs (9 atoms): from 19 s (54 k-points, light settings) to 47 s (32 k-points, spin-polarised) on 4 vCPUs (Intel Xeon), summing to 4.0 min.", "Our DFT code, r²SCAN+rVV10 relaxation, 2 runs (9 atoms): 14 s (128 k-points, 2 steps) and 33 s (112 k-points, 9 steps) on 16 vCPUs (Intel Xeon).", "Our DFT code, r²SCAN+rVV10 relaxation (9 atoms, 32 k-points, 5 steps): 35 s on 4 vCPUs (Intel Xeon).", "Our DFT code, r²SCAN+rVV10 single point with band energies (9 atoms, 84 k-points, bands at 94 k-points): 34 s on 16 vCPUs (Intel Xeon).", "Our DFT code, r²SCAN+rVV10 single point with band energies (9 atoms, 84 k-points, bands at 31 k-points): 50 s on 4 vCPUs (Intel Xeon).", "Our DFT code, r²SCAN+rVV10+SOC single point with band energies (9 atoms, 54 k-points, bands at 10 k-points): 29 s on 16 vCPUs (Intel Xeon).", "Our DFT code, r²SCAN+rVV10+SOC single point with density of states (9 atoms, 64 k-points, 512-point k-mesh for the density of states): 3.9 min on 16 vCPUs (Intel Xeon).", "Together these used 1.9 vCPU-hours."]}}